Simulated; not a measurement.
{"formula": "Li5Ni3Co2O10", "space_group": "P-1", "property": "band gap", "method": {"name": "HSE06, without phonons or spin–orbit coupling", "program": "dft", "known_error": "In our tests on 44 magnetic insulators of 3d metals, HSE06 missed the measured gap, mostly an edge of absorption, by 0.7 eV on average, and was usually too wide."}, "notes": ["Whether the gap is direct is judged in the zone of the magnetic cell, which is twice as large as the crystal's primitive cell and folds its bands.", "HSE06 can hold up moments and open a false gap in a compound that is really a metal, as many with one d electron or a mixed valence are.", "The remaining notes are on the crystal's structure and ground state.", "r²SCAN+U can choose the wrong magnetic order, or give one to a crystal that really has none."], "caution": "The crystal's structure or ground state is in some doubt; see the notes after the results.", "values": {"band_gap_eV": 1.45, "gap_type": "direct", "least_direct_gap_eV": 1.45, "sizes_of_the_largest_moments_within_atomic_spheres_μB": {"Ni": 1.65, "Co": 0.99, "O": 0.11}}, "structure": {"cell": {"a": 4.974, "b": 4.981, "c": 7.533, "alpha": 109.06, "beta": 101.3, "gamma": 100.72}, "sites": [["Li", "1a", 0, 0, 0], ["Li", "2i", 0.1135, 0.2137, 0.7151], ["Li", "2i", 0.2892, 0.5958, 0.0948], ["Ni", "1f", 0.5, 0, 0.5], ["Ni", "2i", 0.1939, 0.3941, 0.3966], ["Co", "2i", 0.3999, 0.8077, 0.8062], ["O", "2i", 0.0752, 0.6167, 0.8426], ["O", "2i", 0.1763, 0.8098, 0.566], ["O", "2i", 0.284, 0.0098, 0.2621], ["O", "2i", 0.3696, 0.1727, 0.9551], ["O", "2i", 0.4489, 0.4317, 0.6578]], "relaxed_in": "r²SCAN+U (U = 2.4 eV on Ni and 2.3 eV on Co)", "starting_structure": "a calculated one from the Materials Project"}, "ground_state": {"method": "r²SCAN+U", "program": "dft", "energy_above_hull_meV_per_atom": 43, "band_gap_eV": 0.56, "magnetic_order": "antiferromagnetic"}, "notes_on_the_results": {"notes": ["The remaining notes are on the crystal's structure and ground state.", "The crystal's relaxation began in space group P1 with 20 atoms in the primitive cell, and ended within 0.03 Å of the higher symmetry of space group P-1.", "Another structure of this formula, one from the Materials Project in space group P2/m, lies 32 meV per atom below the crystal."]}, "run_times": {"this_property": ["HSE06 single point with band energies (40 atoms, 24 k-points, bands at 10 k-points, spin-polarised): 4.9 min on 16 vCPUs (Intel Xeon)."]}}